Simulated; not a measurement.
{"formula": "FePt", "space_group": "C2/m", "property": "plasma frequency and Fermi velocity", "method": {"name": "r²SCAN", "program": "The DFT code and BoltzTraP2 26.3.1", "known_error": "In our tests on 28 metals, its plasma frequencies missed the measured ones by 13% in the median and were mostly too high, most of all in the magnets Fe and FeSn, at 1.7 and 2.6 times the measured."}, "notes": ["BoltzTraP2 interpolated the bands from 914 irreducible k-points. The sums over the Fermi surface are at 300 K, without spin–orbit coupling. The plasma frequency is Drude's, unscreened. All electrons are taken to have one mean free path λ, which isn't calculated. Correlations that make electrons heavier are left out.", "These are the figures of the magnetic order that is given, and can change much with that order.", "The remaining notes are on the crystal's structure and ground state.", "r²SCAN puts the magnetic metals Cr, Fe and Co too low in energy beside many of their compounds, so one that has been made can seem unstable, most of all where that element is among its competing phases.", "r²SCAN can give a metal moments that are too large, or that the real one lacks, and can choose the wrong order."], "caution": "The crystal's structure or ground state is in some doubt; see the notes after the results.", "values": {"plasma_frequency_eV": 5.9, "rms_fermi_velocity_1e5_m_per_s": 5.31, "resistivity_times_mean_free_path_1e-16_ohm_m2": 9.49, "lowest_plasma_frequency_eV": 5.11, "highest_plasma_frequency_eV": 6.85, "resistivity_times_mean_free_path_along_best_axis_1e-16_ohm_m2": 6.52, "resistivity_times_mean_free_path_along_worst_axis_1e-16_ohm_m2": 14.4, "spin_polarisation_of_current_percent": 52}, "structure": {"cell": {"a": 8.945, "b": 2.727, "c": 4.655, "beta": 99.57}, "sites": [["Fe", "4i", 0.123, 0, 0.3547], ["Pt", "4i", 0.3759, 0, 0.1531]], "relaxed_in": "r²SCAN", "starting_structure": "a calculated one from the Alexandria database"}, "ground_state": {"method": "r²SCAN", "program": "dft", "energy_above_hull_meV_per_atom": 63, "magnetic_order": "ferromagnetic"}, "notes_on_the_results": {"notes": ["The plasma frequency is 6.85 eV along b, 5.60 at 3° from the normal to the bc plane and 5.11 at 3° from c, with a root mean square of 5.90.", "The resistivity times λ is 6.52 × 10⁻¹⁶ Ω m² along b, 10.7 at 2° from the normal to the bc plane and 14.4 at 2° from c, with a harmonic mean of 9.49.", "The mean plasma frequency is 5.14 eV for the majority spin and 2.90 eV for the minority spin, which add in squares. In these sums the two spins have 0.13 and 0.53 states per eV and atom, with root-mean-square velocities of 10.3 and 2.93 × 10⁵ m/s. With one relaxation time, the current's spin polarisation is 52%, in favour of the majority spin.", "The remaining notes are on the crystal's structure and ground state.", "The crystal lies 63 meV per atom above another structure of this formula, a measured one (COD 1540807) in space group P4/mmm."]}, "run_times": {"this_property": ["r²SCAN single point with band energies, 4 runs (4 atoms, 3,960 k-points, spin-polarised): from 23 s to 32 s (both of those: bands at 457 k-points) on 16 vCPUs (AMD EPYC), summing to 1.7 min.", "BoltzTraP2, band interpolation and Boltzmann transport, 2 runs (4 atoms, 9 bands): 18 s (914 irreducible k-points) and 20 s (396 irreducible k-points) on 4 vCPUs (AMD EPYC).", "Together these used 30 vCPU-minutes."]}}